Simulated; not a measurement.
{"reaction": "[BH2F]2 → 2 BH2F", "what": "Splitting the dimer of fluoroborane, in the gas", "about": "Each species is calculated as one uncharged molecule in vacuum, in its lowest form found, whatever its form in a real solid, liquid or vapour. Molecules are chosen to fill series, and some have never been made.", "series": ["Splitting the dimer of MH2F, in the gas", "Splitting the dimer of BFZ2, in the gas", "Splitting the dimer of BH2Z, in the gas"], "method": {"program": "The DFT code, in Gaussian basis sets, with all electrons and scalar relativity (X2C).", "structures": "Shapes, conformers and spins were searched with the learned potential OrbMol-v2. The lowest few of each spin were then relaxed in PBE0-D3(BJ), which also gave the harmonic vibrations. That used x2c-TZVPPall on C and H, and the energies' basis on other atoms.", "energies": "Single points on those structures, each with a search for lower electronic states, in x2c-TZVPPall (quadruple zeta from K on) with added diffuse functions, and with no counterpoise correction. Open shells are unrestricted, and so is a singlet where that lowers it. Each species has the spin that is lowest in ωB97M-V, which is the main method. ωB97M(2) is a double hybrid.", "CCSD(T)": "On restricted Hartree–Fock orbitals, in x2c-TZVPPall, plus MP2's change on going to x2c-QZVPPall with added diffuse functions. Hf to Hg instead have cc-pwCVTZ-PP and cc-pwCVQZ-PP, with core potentials. The valence is correlated, with any shells just under it, and the rest is frozen. It isn't extrapolated to a complete basis.", "thermal_terms": "An ideal gas at 1 bar, of rigid rotors with PBE0-D3(BJ)'s unscaled harmonic vibrations. The entropy of modes under about 100 cm⁻¹ is damped by Grimme's formula. Only one conformer counts, so entropies and free energies of floppy molecules are rough. All the methods share these terms, and the spin–orbit shift.", "charges_and_bond_orders": "Intrinsic charges and spin populations come from the DFT code's own form of intrinsic atomic orbitals, and bond orders are Wiberg–Mayer indices in similar orbitals.", "spin_orbit_coupling": "Only degenerate radicals' first-order lowering is counted, from their PBE0 orbitals, or for a free atom from the DFT code's built-in PBE atom."}, "check_against_measurements": "This reaction counts as unchecked, as the check had too few cases like it. On 20 measured enthalpies of splitting dimers (halides of Li, Na, K, Al, Ga, In, Sn and Fe, and Al2Me6), ωB97M-V is off by a mean of 5 kJ/mol (3.1%), and passes the marks that were set beforehand.", "check_of_the_search": "Of 139 random reactions that were searched again, with 2.5 times the effort and other random starts, 0 of 263 species and 2 of 32 saddles came out over 4 kJ/mol lower. The largest fall in a barrier was 41 kJ/mol (13%). The reaction enthalpies moved by a mean of 0.1 kJ/mol (0.04%). That leaves out 1 whose repeat hadn't ended.", "products_less_reactants": {"enthalpy_at_298_K_kJ_per_mol": {"ωB97M-V": 58.8, "PBE0-D3(BJ)": 84.3, "r²SCAN-D4": 84.6, "ωB97M(2)": 57.6, "CCSD(T)": 54.8}, "agreement": "The 5 values agree on its sign. They span 30 kJ/mol, or 51% of ωB97M-V's.", "its_parts_kJ_per_mol": {"ωB97M-V electronic energy": 72.0, "spin–orbit shift": 0.0, "PBE0-D3(BJ) zero-point energy": -19.3, "heating to 298 K": 6.2}, "PBE0-D3(BJ)_entropy_at_298_K_J_per_mol_K": 165, "ωB97M-V_Gibbs_energy_at_1_bar_kJ_per_mol": {"298 K": 10, "500 K": -24, "700 K": -57}, "D3(BJ)_dispersion's_part_of_PBE0's_value_kJ_per_mol": 4.4}, "ceilings_on_the_rate": {"method": "A rough ceiling, as no path was searched: the equilibrium constant, times the rate at which the two products would rejoin if every collision of hard spheres 5 Å across did so, and at most kT/h. A barrier to rejoining, a change of spin or the need to line up makes the real rate lower, perhaps by powers of ten. It's the forward rate alone, in the high-pressure limit, so a small molecule at a reactor's pressure can be far slower, and a surface far faster. The rates aren't checked against measurements, and an error of 10 kJ/mol changes one 8-fold at 300 °C. The methods share their entropies, whose error can be tenfold too, and isn't in the spread.", "200 °C": {"log10_of_the_rate_per_s": {"ωB97M-V": 11.8, "PBE0-D3(BJ)": 9.0, "r²SCAN-D4": 9.0, "ωB97M(2)": 11.9, "CCSD(T)": 12.3}, "spread_across_methods_in_powers_of_ten": 3.3, "in_ωB97M-V": {"set_by": "the products' parting", "ΔH_kJ_per_mol": 59, "log10_of_the_prefactor_of_exp(−ΔH/RT)_per_s": 18.3}}, "300 °C": {"log10_of_the_rate_per_s": {"ωB97M-V": 12.9, "PBE0-D3(BJ)": 10.6, "r²SCAN-D4": 10.6, "ωB97M(2)": 13.0, "CCSD(T)": 13.1}, "spread_across_methods_in_powers_of_ten": 2.5, "at the cap that kT/h sets": ["CCSD(T)"], "in_ωB97M-V": {"set_by": "the products' parting", "ΔH_kJ_per_mol": 59, "log10_of_the_prefactor_of_exp(−ΔH/RT)_per_s": 18.3}}, "400 °C": {"log10_of_the_rate_per_s": {"ωB97M-V": 13.1, "PBE0-D3(BJ)": 11.7, "r²SCAN-D4": 11.7, "ωB97M(2)": 13.1, "CCSD(T)": 13.1}, "spread_across_methods_in_powers_of_ten": 1.5, "at the cap that kT/h sets": ["ωB97M-V", "ωB97M(2)", "CCSD(T)"]}}, "species": [{"species": "[BH2F]2", "name": "fluoroborane dimer", "formula": "H4B2F2", "spin": "singlet", "starts_relaxed": {"by the learned potential": 48, "by DFT, until clearly higher": 6}, "in_PBE0-D3(BJ)": {"bonds_to_the_centre": [{"ligand": "H", "count": 2, "binds": "bridging", "distances_Å": {"B–H": [1.335, 1.336]}, "sum_of_those_bonds'_orders": 0.91, "ligand's_intrinsic_charge_e": 0.13}, {"ligand": "H", "count": 2, "distances_Å": {"B–H": 1.192}, "bond_order": 0.95, "relaxed_force_constant_N_per_m": 382, "ligand's_intrinsic_charge_e": 0.03}, {"ligand": "F", "count": 2, "distances_Å": {"B–F": 1.337}, "bond_order": 0.94, "relaxed_force_constant_N_per_m": 620, "ligand's_intrinsic_charge_e": -0.36}], "angles_degrees": {"F–B–H": [112, 122], "H–B–H": [96, 106]}, "distance_between_the_centres_Å": 1.788, "bond_order_between_the_centres": 0.6, "centre's_charge_e": {"intrinsic": 0.2, "Bader": 2.05}, "dipole_moment_D": 1.63, "highest_filled_level_eV": -9.83, "orbital_gap_eV": 9.41, "zero_point_energy_kJ_per_mol": 137.5, "entropy_at_298_K_J_per_mol_K": 281, "strongest_harmonic_infrared_bands_[cm⁻¹,km/mol]": [[566, 46], [1244, 394], [1312, 192], [1679, 452], [2661, 120]], "atoms_Å": "B 0.000 0.000 0.000; H 0.049 0.320 -1.296; H -0.147 1.029 0.584; F -0.783 -1.060 0.231; B 1.307 -0.122 -1.214; H 1.298 -0.298 0.110; H 1.998 0.828 -1.411; F 1.483 -1.271 -1.875"}}, {"species": "BH2F", "name": "fluoroborane", "formula": "H2BF", "spin": "singlet", "starts_relaxed": {"by the learned potential": 16, "by DFT, until clearly higher": 3}, "in_PBE0-D3(BJ)": {"bonds_to_the_centre": [{"ligand": "H", "count": 2, "distances_Å": {"B–H": 1.197}, "bond_order": 0.97, "relaxed_force_constant_N_per_m": 375, "ligand's_intrinsic_charge_e": -0.01}, {"ligand": "F", "count": 1, "distances_Å": {"B–F": 1.317}, "bond_order": 1.07, "relaxed_force_constant_N_per_m": 700, "ligand's_intrinsic_charge_e": -0.33}], "angles_degrees": {"F–B–H": [118], "H–B–H": [124]}, "centre's_charge_e": {"intrinsic": 0.34, "Bader": 2.1}, "dipole_moment_D": 0.75, "highest_filled_level_eV": -9.34, "orbital_gap_eV": 8.09, "zero_point_energy_kJ_per_mol": 59.1, "entropy_at_298_K_J_per_mol_K": 223, "strongest_harmonic_infrared_bands_[cm⁻¹,km/mol]": [[1015, 52], [1078, 67], [1358, 176], [2573, 71], [2678, 174]], "atoms_Å": "B 0.000 0.000 0.000; H 0.313 -0.759 -0.870; H -0.028 1.190 -0.119; F -0.337 -0.509 1.167"}}], "notes_on_the_results": {"remarks": ["The dimer is bridged by 2 H."]}, "run_times": ["search over shapes, conformers and spins, with the learned potential OrbMol-v2, 2 runs (4 to 8 atoms): 12 to 36 s each on 4 vCPUs (AMD EPYC).", "PBE0-D3(BJ) relaxations and vibrations, in the DFT code, 2 runs (4 to 8 atoms): 18 to 72 s each on 4 vCPUs (AMD EPYC).", "single points in four functionals, with PBE0's charges and bond orders, in the DFT code, 2 runs (4 to 8 atoms): 14 to 38 s each on 4 vCPUs (AMD EPYC).", "CCSD(T) in a triple-zeta basis, and MP2 in a quadruple-zeta one, in the DFT code (8 atoms): 20 s on 8 vCPUs (AMD EPYC).", "CCSD(T) in a triple-zeta basis, and MP2 in a quadruple-zeta one, in the DFT code (4 atoms): 8 s on 4 vCPUs (AMD EPYC)."]}